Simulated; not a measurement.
{"property": "XPS core-level shifts at a defect", "host": "SiGe, ordered as zinc blende (the real alloy is random)", "formula": "SiGe", "space_group": "F-43m", "defect": "an interstitial F", "symbol": "F_i(-1)", "charge": -1, "series": ["Core-level shifts of the host's atoms around an interstitial guest in SiGe, ordered as zinc blende (the real alloy is random)"], "method": "Every value is calculated by DFT, and not measured, in the plane-wave PAW program VASP 6.6.1. The cell has 216 sites, on a lattice from r²SCAN in our DFT code, with one mean-value k-point, a cutoff of 410 eV, a finer grid for the density than usual and the PAW files F, Ge_GW and Si_GW. The Ge that gets a hole has Ge_d_GW instead, whose d shell is in the valence, both with the hole and without, but not in the relaxation or the table of atoms. The start is the lowest state of this charge in an earlier search of many sites, shapes and spins, in r²SCAN and HSE06. Its relaxation is in the meta-GGA r²SCAN, as a closed shell. That state's bonds, charges and core levels are used to choose at most three atoms, within 5.5 Å of the defect. On that structure, r²SCAN, the screened hybrid HSE06 and the GGA PBEsol give each one's binding energy as the difference of two total energies (ΔSCF), without and with a whole core hole. Its electron leaves the cell, the valence electrons relax, and the atoms and the other core electrons are held. The hole has no spin, and there is no spin–orbit coupling. Such an energy holds a constant of the PAW file, so only its shift is given, from a reference in the same supercell. Our own code aligns each cell with the perfect one by its far atoms' core levels, and takes out the potential of a charged defect's images, as Kumagai and Oba's point charges (Phys. Rev. B 89, 195205) in the crystal's calculated static permittivity. Bader charges are from critic2, with the smooth valence density summed in the whole density's basins, so they can differ from all-electron ones. The warm-ups start from neutral atoms' density, which in a charged cell draws a harmless warning from VASP's mixer (BRMIX).", "definitions": "A positive shift is to a higher binding energy. It's that between two peaks of one sample, with one Fermi level, in the limit of few defects. A defect that moves the Fermi level also moves all the peaks together, which isn't counted. A charged defect's own potential is counted, with no screening by free carriers or by a nearby defect of the other sign. The initial-state part is from the Kohn–Sham core level in the ground state, and the screening part is the rest, which is negative where the electrons screen the hole better than at the reference. The final state is the one that an SCF with a closed shell reached, and there are no satellites, widths or intensities. Few atoms lie beside a dilute defect, so a shift doesn't show that its peak could be seen. A small v is a vacancy.", "lab_check": "This method missed its lab check, whose mark was a mean miss of 25%. On 36 shifts of a host's atom with one or two known bonds changed, r²SCAN's mean miss was 0.63 eV, or 56% of the measured shifts' mean size (59% in HSE06 and 52% in PBEsol). Of the 34 that were measured at 0.3 eV or more, it gave 33 the right sign and 1 almost no shift, but it gave the smaller shift of Si–H in silicon the wrong sign. All are lines of O, C, Si, Ge or As, so no metal's line was checked, and none was measured at a lone defect in a bulk crystal. They are of the same bond at a surface, at an interface or in a film, where its strain, screening and charge differ. Our shift was too large in 13 of the 14 where our defect was charged (mostly O–H), and too small in 15 of the 22 where it was neutral. On 6 shifts between two forms of a guest, mostly in heavily doped or implanted samples, r²SCAN's mean miss was 2.55 eV (89%), with every sign right. Most of that miss is from two shifts in SiO₂ between forms of opposite charge, which it made about 2.5 times too large.", "known_error": "In our tests in r²SCAN, a cell about twice as large moved 35 shifts at 16 charged defects by a mean 0.02 eV (1.5% of their mean size) and at most 0.08, and 12 shifts at 6 neutral ones by a mean 0.04 eV (6%) and at most 0.15, at a deep defect in silicon. A cutoff of 600 eV with harder PAW files for the light elements moved 20 shifts by a mean 0.01 eV (0.7%). Like atoms' core levels in the perfect cells differ by up to 0.04 eV, and mostly by under 0.01, so a shift of under 0.1 eV means little. Searching 61 defects again, with three times the random moves, found a lower state at 7 of their 183 stable charges (4%).", "notes": ["F's own line isn't given, as this defect is the reference for F's other forms in this crystal.", "With one k-point, atoms that should be alike beside a deep defect in silicon can differ in their places and shifts, and the most shifted of them is the one given. This host's narrow gap probably gives it the same error.", "In our tests on a few gas molecules, the frozen core of this PAW file for Si made Si 2p shifts about 10% larger than all-electron ΔSCF's in PySCF with bonds to F or Cl, and about 20% with bonds to O."], "lines": [{"line": "Si 2p", "atom": "Si2", "which": "the Si whose bonds the defect changes most, or one of several such, which is on or near a site of its own, 1.8 Å from the nearest part of the defect", "neighbours_in_r²SCAN": "1 F at 1.85 Å and 4 Ge at 2.41 to 2.52 Å", "Bader_charge_in_r²SCAN_e": 0.91, "against": "the line of Si in the perfect crystal", "agreement_between_methods": "The three methods agree that it's within 0.1 eV of zero. They span 0.02 eV.", "parts_in_r²SCAN_eV": {"initial_state": -0.03, "screening": 0.07}, "alignment_and_images_included_in_r²SCAN_eV": -0.17, "reference_sites_in_r²SCAN": [{"neighbours": "4 Ge at 2.40 Å", "Bader_charge_e": 0.35}]}, {"line": "Ge 2p", "atom": "Ge12", "which": "of the Ge at and around the defect, the one with the largest initial-state shift, which is on or near a site of its own, 4.4 Å from the nearest part of the defect", "neighbours_in_r²SCAN": "4 Si at 2.41 to 2.52 Å", "Bader_charge_in_r²SCAN_e": -0.31, "against": "the line of Ge in the perfect crystal", "shift_eV": {"r²SCAN": -0.59, "HSE06": -0.6, "PBEsol": -0.54}, "agreement_between_methods": "The three methods agree on the sign. They span 0.06 eV, or 10% of their mean size.", "parts_in_r²SCAN_eV": {"initial_state": -0.56, "screening": -0.03}, "alignment_and_images_included_in_r²SCAN_eV": -0.16, "reference_sites_in_r²SCAN": [{"neighbours": "4 Si at 2.40 Å", "Bader_charge_e": -0.35}]}, {"line": "Si 2p", "atom": "Si5", "which": "of the Si at and around the defect, the one with the largest initial-state shift, which is on or near a site of its own, 2.5 Å from the nearest part of the defect", "neighbours_in_r²SCAN": "4 Ge at 2.39 to 2.42 Å and 1 F at 2.52 Å", "Bader_charge_in_r²SCAN_e": 0.44, "against": "the line of Si in the perfect crystal", "shift_eV": {"r²SCAN": -0.32, "HSE06": -0.32, "PBEsol": -0.29}, "agreement_between_methods": "The three methods agree on the sign. They span 0.03 eV, or 10% of their mean size.", "parts_in_r²SCAN_eV": {"initial_state": -0.3, "screening": -0.02}, "alignment_and_images_included_in_r²SCAN_eV": -0.17, "reference_sites_in_r²SCAN": [{"neighbours": "4 Ge at 2.40 Å", "Bader_charge_e": 0.35}]}], "structure_in_r²SCAN": {"shape": "One F lies between the sites, with 1 Si at 1.85 Å.", "largest_force_eV_per_Å": 0.03, "triplet_above_the_closed_shell_at_this_structure_and_k_point_eV": 1.1, "nearest_and_most_shifted_atoms": {"columns": "atom, x, y and z (Å from the defect's middle), Bader charge (e), and initial-state shift (eV; Ge 2p and Si 2p) from its own site in the perfect crystal, or for one of the defect's own atoms from its reference. The initial-state shifts of Ge are rough here, with the d shell frozen, which has moved them by up to 0.6 eV, or more than their size", "rows": ["F1 0.000 0.000 0.000 -0.93 –", "Si2 1.066 -1.065 1.066 +0.91 -0.03", "Si3 -1.542 -1.266 -1.542 +0.45 -0.30", "Si4 1.267 1.543 -1.542 +0.44 -0.30", "Si5 -1.542 1.543 1.268 +0.44 -0.30", "Ge6 -0.171 -2.719 -0.171 -0.33 -0.52", "Ge7 2.720 0.171 -0.170 -0.33 -0.52", "Ge8 -0.171 0.171 2.720 -0.33 -0.52", "Ge9 -0.148 0.148 -2.927 -0.30 -0.29", "Ge10 -2.927 0.148 -0.147 -0.30 -0.29", "Ge11 -0.148 2.928 -0.147 -0.30 -0.29", "Ge12 2.519 -2.518 2.519 -0.31 -0.52", "Si13 1.240 -4.046 -1.553 +0.36 -0.26", "Si14 -1.553 -4.045 1.241 +0.36 -0.26", "Si15 4.046 -1.239 -1.552 +0.36 -0.26", "Si16 4.046 1.553 1.241 +0.36 -0.26", "Ge17 -2.938 -2.617 -2.937 -0.38 -0.33", "Ge18 2.618 2.938 -2.937 -0.38 -0.33", "Ge19 -2.937 2.938 2.618 -0.38 -0.33"]}, "primitive_cell_Å": ["2.7734 -2.7734 0.0000", "-2.7734 0.0000 -2.7734", "2.7734 2.7734 0.0000"], "supercell_matrix": [[3, 6, 3], [3, 0, 3], [3, 0, -3]], "nearest_image_Å": 16.6}, "run_times": ["r²SCAN relaxation in VASP, with core levels and a triplet's single point (217 atoms): 2,379 s on 16 vCPUs (AMD EPYC).", "r²SCAN relaxation of the perfect cell in VASP, with core levels (216 atoms): 697 s on 16 vCPUs (AMD EPYC).", "r²SCAN single point in VASP, and its Bader charges in critic2, 2 runs (216 to 217 atoms): 859 to 3,479 s each on 16 vCPUs (AMD EPYC).", "r²SCAN single points without a core hole and with each, in VASP, from a semilocal warm-up, 4 runs (216 to 217 atoms): 925 to 3,386 s each on 16 vCPUs (AMD EPYC, Intel Xeon).", "HSE06 single point without a core hole, in VASP, from a semilocal warm-up, 4 runs (216 to 217 atoms): 1,631 to 5,709 s each on 16 vCPUs (AMD EPYC, Intel Xeon).", "HSE06 single point with a core hole, in VASP, from a semilocal warm-up, 5 runs (216 to 217 atoms): 1,352 to 2,809 s each on 16 vCPUs (AMD EPYC).", "PBEsol single points without a core hole and with each, in VASP, from a semilocal warm-up, 4 runs (216 to 217 atoms): 280 to 1,141 s each on 16 vCPUs (AMD EPYC, Intel Xeon).", "PBEsol single point without a core hole, in VASP, from a semilocal warm-up (216 atoms): 227 s on 16 vCPUs (Intel Xeon)."]}